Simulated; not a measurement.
{"formula": "BrF5", "space_group": "Cmc2_1", "property": "refractive index and optical absorption", "method": {"name": "r²SCAN+rVV10 by independent particles, moved to HSE06's gap, without excitons, local fields, phonons or spin–orbit coupling", "program": "dft", "known_error": "In our tests on three crystals of molecules or rare-gas atoms the refractive index was 6 to 9% too high, partly because their relaxed cells are denser than the measured ones."}, "notes": ["The onsets rest on HSE06's gap, which is too narrow in such crystals, and leave out excitons, which lower a real edge and so take back much of that error, or reverse it. In our two tests, that gap lay 0.3 and 0.4 eV above the measured edge of absorption.", "Coordinates of k are in the reciprocal axes of the conventional cell.", "The remaining notes are on the crystal's structure and ground state.", "In a crystal of molecules, the gap in r²SCAN+rVV10 was typically 35 to 45% narrower than by G₀W₀ in our tests."], "caution": "The crystal's structure or ground state is in some doubt; see the notes after the results.", "structure": {"cell": {"a": 6.262, "b": 7.043, "c": 7.769}, "sites": [["Br", "4a", 0, 0.1703, 0], ["F", "4a", 0, 0.0198, 0.1923], ["F", "4a", 0, 0.3517, 0.1475], ["F", "4a", 0, 0.3517, 0.8419], ["F", "8b", 0.2152, 0.3101, 0.5108]], "relaxed_in": "r²SCAN+rVV10", "starting_structure": "a calculated one from the Materials Project"}, "values": {"refractive_index_at_long_wavelengths": 1.64, "electronic_permittivity": 2.67, "refractive_index_at_589_nm": 1.66, "refractive_index_at_589_nm_by_polarisation": {"along a": 1.72, "along b": 1.59, "along c": 1.67}, "birefringence_at_long_wavelengths": 0.119, "birefringence_at_589_nm": 0.125, "abbe_number": 35, "onset_of_direct_absorption_at_1_per_μm_eV": 5.4, "onset_above_band_gap_eV": 0.13, "onset_of_direct_absorption_at_10_per_μm_eV": 5.41, "direct_absorption_at_589_nm_per_μm": 0, "efficiency_of_an_ideal_solar_cell_0.5_μm_thick_by_direct_absorption_percent": 0.0}, "ground_state": {"method": "r²SCAN+rVV10", "program": "dft", "energy_above_hull_meV_per_atom": 6, "magnetic_order": "none"}, "notes_on_the_results": {"notes": ["Every transition is moved up by 1.16 eV, which makes the least direct gap 5.40 eV, as in HSE06. The band gap in HSE06 is 5.27 eV, and without phonons nothing is absorbed between the two.", "The transition across r²SCAN+rVV10's least direct gap, at a point near k = (0.52, 0.05, 0), is weak: its Kane energy 2|p|²/m is 0.95 eV, as a mean over polarisations (0.01 along a, 0.02 along b and 2.8 along c). The first transition at that point whose mean Kane energy is 1 eV or more lies 1.60 eV higher. But absorption is strong just above that gap, so the transition across the least direct gap doesn't describe the edge.", "The polarisations' onsets lie close together: their spread, from where one reaches 1 per μm to where all do, is 0.05 eV.", "Up to 12 eV, the mean ε₂, smoothed by 0.1 eV, has peaks of 1.4 at 5.6 eV, 1.2 at 6.1 eV, 4.7 at 7.8 eV and 4.6 at 10.4 eV.", "The remaining notes are on the crystal's structure and ground state.", "The crystal lies 6 meV per atom above another structure of this formula, one built by analogy with a form of NbF₅, in space group P-1."]}, "run_times": {"this_property": ["HSE06 single point with band energies (12 atoms, 32 k-points, bands at 2 k-points): 11 s on 16 vCPUs (AMD EPYC).", "r²SCAN+rVV10 single point with independent-particle optics (12 atoms, 96 k-points, 48-point k-mesh for the optics, 79 bands, k·p interpolation between the k-points): 37 s on 4 vCPUs (AMD EPYC).", "r²SCAN+rVV10 single point with independent-particle optics (12 atoms, 96 k-points, 1 k-point for the optics, 22 empty bands): 21 s on 4 vCPUs (AMD EPYC).", "Together these used 6.8 vCPU-minutes."]}}